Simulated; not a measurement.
{"formula": "IrSbS", "space_group": "Pbca", "property": "electric field gradients and quadrupole couplings", "method": {"name": "r²SCAN", "program": "dft", "known_error": "These runs use's own PAW data, which differ from the ground state's."}, "notes": ["The gradients are for atoms at rest. Vzz is the tensor's principal value of largest size. A coupling is the size of eQVzz/h, for the isotope's tabulated quadrupole moment Q (Stone, IAEA, INDC(NDS)-0833, 2021).", "Spin–orbit coupling is left out, which can move the gradients at and beside Ir and Sb. In our tests it moved some heavy elements' by next to nothing, and Bi's in Bi₂Se₃ by over half.", "The remaining notes are on the crystal's structure and ground state.", "The gap in r²SCAN is typically 20 to 30% too narrow, by our tests."], "values": {"sites": {"Ir": {"Vzz_1e21_V_per_m2": -6.88, "asymmetry": 0.23, "Vzz_axis": "at 44° to its shortest bond (to S)", "isotope": "191Ir", "quadrupole_coupling_size_MHz": 136, "highest_NQR_line_MHz": 68.5}, "Sb": {"Vzz_1e21_V_per_m2": 41.7, "asymmetry": 0.11, "isotope": "121Sb", "quadrupole_coupling_size_MHz": 548, "highest_NQR_line_MHz": 164}, "S": {"Vzz_1e21_V_per_m2": 3.64, "asymmetry": 0.79, "isotope": "33S", "quadrupole_coupling_size_MHz": 6.12, "highest_NQR_line_MHz": 3.36}}}, "structure": {"cell": {"a": 6.074, "b": 6.159, "c": 12.189}, "sites": [["Ir", "8c", 0.0102, 0.1755, 0.1202], ["Sb", "8c", 0.118, 0.061, 0.3203], ["S", "8c", 0.1226, 0.6905, 0.5675]], "relaxed_in": "r²SCAN", "starting_structure": "a guess, made by putting other elements into another crystal's structure, and relaxing or resizing it with learned potentials"}, "ground_state": {"method": "r²SCAN", "program": "dft", "energy_above_hull_meV_per_atom": 0, "magnetic_order": "none"}, "notes_on_the_results": {"notes": ["By Löwdin's projections in the DFT code, Ir's d orbitals hold 8.06 electrons, and dxy + dx²−y² − (dxz + dyz)/2 − dz² is −0.08, with z along the axis of Vzz. These counts move charge from anions to cations, so they compare only between sites with like neighbours, and to about 0.03 electron. A positive imbalance makes Vzz more positive, but uneven p orbitals, which aren't counted, often outweigh it.", "The gradient at Ir is less sure than the known error says."]}, "run_times": {"this_property": ["r²SCAN single point with electric field gradients (24 atoms, 100 k-points): 57 s on 4 vCPUs (Intel Xeon).", "r²SCAN single point (24 atoms, 100 k-points): 49 s on 16 vCPUs (Intel Xeon).", "Together these used 17 vCPU-minutes."]}}